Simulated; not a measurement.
{"formula": "Ca8Ag2Au", "space_group": "C2/m", "property": "plasma frequency and Fermi velocity", "method": {"name": "r²SCAN", "program": "The DFT code and BoltzTraP2 26.3.1", "known_error": "In our tests on 28 metals, its plasma frequencies missed the measured ones by 13% in the median and were mostly too high, most of all in the magnets Fe and FeSn, at 1.7 and 2.6 times the measured."}, "notes": ["BoltzTraP2 interpolated the bands from 3473 irreducible k-points. The sums over the Fermi surface are at 300 K, without spin–orbit coupling. The plasma frequency is Drude's, unscreened. All electrons are taken to have one mean free path λ, which isn't calculated. Correlations that make electrons heavier are left out."], "structure": {"cell": {"a": 19.044, "b": 4.153, "c": 9.627, "beta": 97.54}, "sites": [["Ca", "4i", 0.0979, 0, 0.5556], ["Ca", "4i", 0.1576, 0, 0.9857], ["Ca", "4i", 0.2884, 0, 0.6688], ["Ca", "4i", 0.5065, 0, 0.2113], ["Ag", "4i", 0.318, 0, 0.2465], ["Au", "2a", 0, 0, 0]], "relaxed_in": "r²SCAN", "starting_structure": "a calculated one from the Alexandria database"}, "values": {"plasma_frequency_eV": 2.83, "rms_fermi_velocity_1e5_m_per_s": 3.9, "resistivity_times_mean_free_path_1e-16_ohm_m2": 25.7, "lowest_plasma_frequency_eV": 2.6, "highest_plasma_frequency_eV": 3.16, "resistivity_times_mean_free_path_along_best_axis_1e-16_ohm_m2": 21.5, "resistivity_times_mean_free_path_along_worst_axis_1e-16_ohm_m2": 29.6}, "ground_state": {"method": "r²SCAN", "program": "dft", "energy_above_hull_meV_per_atom": 55, "magnetic_order": "none"}, "notes_on_the_results": {"notes": ["The plasma frequency is 3.16 eV at 9° from the normal to the ab plane, 2.69 along b and 2.60 at 9° from a, with a root mean square of 2.83. On their own k-mesh, these sums have 0.69 states per eV and atom at the Fermi level.", "The resistivity times λ is 21.5 × 10⁻¹⁶ Ω m² at 11° from the normal to the ab plane, 27.4 along b and 29.6 at 11° from a, with a harmonic mean of 25.7."]}, "run_times": {"this_property": ["r²SCAN single point with band energies, 11 runs (11 atoms, 120 k-points): from 13 s (bands at 60 k-points) to 75 s (bands at 1,231 k-points) on 16 vCPUs (AMD EPYC), summing to 7.8 min.", "BoltzTraP2, band interpolation and Boltzmann transport, 4 runs (11 atoms, 8 bands): from 2 s (60 irreducible k-points) to 8 s (1,231 irreducible k-points) on 4 vCPUs (AMD EPYC), summing to 15 s.", "BoltzTraP2, band interpolation and Boltzmann transport (11 atoms, 8 bands, 3,473 irreducible k-points): 30 s on 32 vCPUs (AMD EPYC).", "Together these used 2.4 vCPU-hours."]}}